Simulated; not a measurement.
{"material": "amorphous Ge₁₈As₉Te₇₃", "family": "infrared chalcogenide glasses", "design": {"base": "Te", "second": "Ge", "second_percent": 18, "third": "As", "third_percent": 9, "fourth": null, "fourth_percent": 0}, "nominal_atomic_percent": {"As": 9.0, "Ge": 18.0, "Te": 73.0}, "method": "One cell of this glass, which learned potentials quenched from the melt and DFT then relaxed. One cell's values scatter about the glass's. The melts were cooled under a load, which was chosen to bring six trial glasses near their measured densities. So fast a quench leaves more disorder than a real glass has, and the composition may really crystallise or unmix. VASP then calculated the cells in r²SCAN+rVV10 at one k-point, without spin. A cell counts as relaxed if no force is over 0.15 eV/Å. A learned potential proposes how the ions follow a strain or a field, and directions in which it slides are pinned. That can leave one cell's modulus a fifth too high. The moduli are Voigt's averages, an upper bound. Neighbours are counted within 0.4 Å of the sum of their covalent radii but not across four-membered rings, and their means are over the atoms. The mean bond length averages each kind of bond's median. The formation energy is from the elements' crystals and molecules, whose runs had their own cutoff and k-meshes, with no correction. The electrons' responses are plain r²SCAN's. The spectrum is of independent electrons on a finer mesh, with the empty bands raised by HSE06's shift. Tauc's line is fitted where α is 100,000 to 400,000 per cm. The index is at 1550 nm, from that spectrum alone. The index leaves out the defects' absorption, below the Tauc gap or under 0.25 eV in r²SCAN. A nearly gapless cell's index can be a fifth from the others'.", "check_against_measurements": {"summary": "Against measurements on chalcogenide films and glasses, this method's mean error, and its root-mean-square error in a change, were: density 3% low and 4% (32 cases, and 1 with no value); Young's modulus 14% low and 20% (32 cases); index 7% high and 11% (18 cases); dielectric constant κ 4% high and 24% (8 cases, and 2 with no value); Tauc gap 22% low and 29% (27 cases). Over amorphous materials of all sorts, they were 1% high and 2% for 50 bond lengths, and 1% high and 13% for 53 coordination numbers. Between like materials the Tauc gap did no better than predicting no change. There were too few cases to judge dielectric constant κ. No formation energy or thermal conductivity was compared.", "properties": {"density": {"bar": "met", "least_change_taken_as_resolved": "10%"}, "Young's modulus": {"bar": "missed, with an error in a change of 20%, against a bar of 13% and 44% for predicting no change", "least_change_taken_as_resolved": "22%"}, "refractive index": {"bar": "missed, with an error in a change of 11%, against a bar of 3.5% and 22% for predicting no change", "least_change_taken_as_resolved": "13%"}, "mean bond length": {"bar": "missed, with an error in a change of 2.7% among films, against a bar of 2% and 22% for predicting no change", "least_change_taken_as_resolved": "4%"}, "mean coordination number": {"bar": "missed, with an error in a change of 13% (15% among films), against a bar of 10% and 69% for predicting no change", "least_change_taken_as_resolved": "17%"}}, "failed": {"Tauc gap, between like materials": "an error in a change of 29%, against a bar of 9% and 24% for predicting no change"}}, "atoms_in_the_cell": {"As": 10, "Ge": 18, "Te": 74}, "density_g_per_cm3": 5.464, "youngs_modulus_gpa": 20.367, "mean_coordination": 2.569, "mean_bond_length_angstrom": 2.703, "formation_energy_ev_per_atom": 0.081, "static_dielectric_constant": 32.021, "refractive_index": 4.512, "tauc_gap_ev": 0.709, "bulk_modulus_gpa": 17.459, "shear_modulus_gpa": 7.8, "electronic_dielectric_constant": 17.597, "hse06_gap_between_levels_at_gamma_ev": 0.815, "failures": [], "structure_from_the_learned_potential": {"cubic_cell_side_angstrom": 15.144, "positions_angstrom": {"As": [[3.425, 7.491, 13.011], [14.06, 4.467, 10.175], [11.753, 7.077, 9.104], [14.785, 13.183, 6.72], [10.898, 0.962, 2.311], [9.369, 14.56, 7.366], [2.779, 8.024, 4.031], [9.937, 12.714, 3.862], [13.524, 11.651, 5.229], [11.714, 4.608, 9.408]], "Ge": [[1.557, 6.249, 7.942], [10.3, 9.741, 5.507], [5.009, 12.923, 11.123], [1.699, 11.134, 3.559], [15.009, 6.071, 14.079], [2.711, 3.806, 6.092], [3.158, 11.654, 12.414], [10.096, 10.308, 12.004], [3.685, 12.062, 7.528], [8.176, 9.75, 0.299], [14.386, 0.498, 0.681], [0.955, 13.648, 10.043], [3.014, 1.262, 14.996], [3.947, 8.973, 9.736], [8.508, 1.645, 2.118], [1.619, 1.655, 3.245], [11.743, 5.01, 0.728], [7.585, 2.354, 5.556]], "Te": [[12.09, 12.817, 10.219], [2.431, 14.758, 1.804], [6.783, 0.041, 7.677], [11.887, 1.684, 15.051], [14.65, 0.714, 10.217], [0.279, 11.513, 8.671], [8.668, 4.274, 14.487], [7.746, 1.463, 11.261], [7.68, 1.679, 14.784], [11.387, 3.798, 3.214], [12.915, 0.912, 8.079], [3.206, 14.336, 8.934], [10.173, 13.621, 1.308], [10.062, 1.25, 5.596], [14.332, 5.652, 1.451], [2.531, 3.963, 2.406], [6.424, 13.766, 1.062], [3.572, 10.8, 14.902], [3.51, 2.116, 11.55], [5.79, 2.913, 9.996], [1.699, 13.253, 5.113], [12.42, 10.127, 10.851], [14.981, 6.924, 9.793], [3.104, 8.275, 7.365], [11.09, 10.45, 3.129], [4.147, 10.312, 3.75], [1.907, 9.683, 11.161], [10.312, 0.841, 9.423], [2.182, 5.141, 13.362], [12.768, 13.231, 13.252], [9.265, 12.655, 11.116], [0.805, 2.194, 14.02], [0.776, 5.503, 5.507], [5.257, 6.705, 1.766], [0.902, 11.5, 0.965], [5.665, 10.908, 9.36], [4.855, 4.73, 4.869], [11.235, 7.424, 1.769], [10.591, 14.934, 13.357], [12.263, 10.329, 7.123], [4.553, 0.143, 13.16], [7.314, 11.345, 2.183], [6.973, 12.427, 13.097], [12.774, 4.012, 7.083], [5.708, 6.653, 14.162], [6.1, 5.725, 7.173], [10.503, 10.491, 14.534], [13.315, 4.506, 12.783], [4.795, 6.78, 10.872], [8.73, 8.129, 11.529], [5.539, 13.336, 6.0], [8.17, 11.067, 6.079], [12.497, 6.815, 6.513], [8.288, 4.019, 7.545], [4.641, 3.021, 0.887], [9.203, 7.747, 8.669], [14.174, 1.695, 3.142], [6.86, 8.54, 5.91], [6.776, 0.173, 3.386], [12.075, 13.818, 4.916], [9.555, 7.228, 5.685], [8.529, 4.035, 3.273], [8.472, 7.524, 1.675], [2.52, 7.449, 1.468], [14.481, 8.567, 13.608], [0.339, 9.076, 4.449], [2.339, 1.284, 5.716], [1.06, 13.186, 12.623], [14.754, 8.867, 1.289], [11.084, 6.466, 12.368], [6.243, 9.687, 13.601], [9.452, 3.954, 11.814], [2.744, 4.053, 8.679], [12.93, 13.101, 1.111]]}}, "structure_relaxed_by_dft": {"cubic_cell_side_angstrom": 15.175, "positions_angstrom": {"As": [[3.47, 7.47, 13.115], [14.225, 4.583, 10.228], [11.776, 7.034, 9.048], [14.8, 13.168, 6.645], [10.858, 0.864, 2.141], [9.399, 14.479, 7.439], [2.802, 7.941, 4.149], [9.806, 12.724, 3.641], [13.544, 11.654, 5.092], [11.856, 4.556, 9.44]], "Ge": [[1.622, 6.362, 8.03], [10.398, 9.759, 5.502], [5.18, 13.054, 11.117], [1.88, 11.201, 3.584], [15.052, 6.151, 14.172], [2.721, 3.84, 6.162], [3.278, 11.849, 12.409], [10.142, 10.374, 11.962], [3.733, 12.021, 7.645], [8.266, 9.729, 0.246], [14.428, 0.51, 0.723], [0.954, 13.659, 9.996], [3.0, 1.335, 15.104], [4.038, 9.02, 9.813], [8.45, 1.584, 2.026], [1.534, 1.676, 3.354], [11.727, 4.949, 0.674], [7.463, 2.167, 5.76]], "Te": [[12.226, 12.873, 10.157], [2.357, 14.835, 1.848], [6.82, 15.163, 7.737], [11.976, 1.718, 15.026], [14.748, 0.784, 9.993], [0.341, 11.5, 8.574], [8.755, 4.247, 14.51], [7.701, 1.489, 11.31], [7.353, 1.868, 14.84], [11.336, 3.743, 3.133], [12.849, 0.941, 7.98], [3.284, 14.311, 9.029], [10.078, 13.606, 1.089], [9.973, 1.073, 5.575], [14.298, 5.651, 1.478], [2.255, 3.986, 2.398], [5.752, 13.371, 1.536], [3.771, 10.884, 14.866], [3.493, 2.095, 11.629], [5.737, 2.893, 9.937], [1.764, 13.317, 5.13], [12.479, 10.208, 10.789], [14.985, 7.076, 9.768], [3.117, 8.418, 7.437], [11.041, 10.453, 3.054], [4.269, 10.209, 3.974], [2.045, 9.839, 11.231], [10.231, 0.922, 9.389], [2.189, 5.141, 13.478], [12.841, 13.23, 13.22], [9.334, 12.746, 11.125], [0.768, 2.217, 14.102], [0.825, 5.589, 5.628], [5.248, 6.64, 1.792], [0.983, 11.621, 1.033], [5.804, 10.923, 9.439], [4.899, 4.722, 4.937], [11.281, 7.405, 1.648], [10.75, 15.028, 13.239], [12.431, 10.312, 7.045], [4.529, 0.14, 13.276], [7.328, 11.164, 2.23], [7.159, 12.56, 13.157], [12.679, 3.896, 7.042], [5.797, 6.738, 14.227], [6.216, 5.778, 7.119], [10.626, 10.427, 14.507], [13.363, 4.622, 12.786], [4.79, 6.781, 10.937], [8.718, 8.217, 11.501], [5.582, 13.281, 6.084], [8.33, 11.134, 6.232], [12.453, 6.729, 6.415], [8.155, 3.819, 7.8], [4.572, 3.134, 1.031], [9.216, 7.725, 8.606], [14.117, 1.673, 3.207], [6.85, 8.788, 5.826], [6.805, 0.003, 3.347], [11.958, 13.768, 4.838], [9.577, 7.257, 5.637], [8.534, 3.915, 3.351], [8.516, 7.524, 1.658], [2.573, 7.483, 1.55], [14.509, 8.661, 13.714], [0.434, 9.209, 4.493], [2.213, 1.33, 5.855], [1.07, 13.276, 12.599], [14.854, 9.047, 1.334], [11.107, 6.485, 12.293], [6.326, 9.834, 13.546], [9.416, 3.85, 11.803], [2.728, 4.115, 8.766], [12.899, 13.177, 1.041]]}}, "run_times": ["melt and quench on a learned NEP in LAMMPS, and an anneal on PET-MAD-S 1.6, 6 runs (97 to 102 atoms): 706 to 1,579 s each on 4 vCPUs (AMD EPYC, Intel Xeon).", "r²SCAN+rVV10 relaxation in VASP, 6 runs (97 to 102 atoms): 1,067 to 2,836 s each on 16 vCPUs (AMD EPYC, Intel Xeon).", "r²SCAN response to a field in VASP, 3 runs (97 to 102 atoms): 2,185 to 7,547 s each on 16 vCPUs (AMD EPYC, Intel Xeon).", "r²SCAN+rVV10 elastic constants in VASP, 6 runs (97 to 102 atoms): 783 to 1,261 s each on 16 vCPUs (AMD EPYC, Intel Xeon).", "HSE06 levels in VASP, 4 runs (97 to 102 atoms): 203 to 352 s each on 16 vCPUs (AMD EPYC, Intel Xeon).", "r²SCAN optical spectrum in VASP, 4 runs (97 to 102 atoms): 565 to 799 s each on 16 vCPUs (AMD EPYC, Intel Xeon).", "r²SCAN+rVV10 force constants in VASP, 2 runs (102 atoms): 813 to 1,232 s each on 16 vCPUs (AMD EPYC).", "r²SCAN response to a field in VASP, with no result: 8,892 s on 16 vCPUs (AMD EPYC)."]}